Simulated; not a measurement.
{"formula": "SrZrWO6", "space_group": "P-31c", "property": "electric field gradients and quadrupole couplings", "method": {"name": "r²SCAN", "program": "dft", "known_error": "In our tests on 74 crystals, 83 quadrupole couplings of various elements lay typically 10% from the measured ones, and within 25% four times in five, though small ones can be far off."}, "notes": ["The gradients are for atoms at rest. Vzz is the tensor's principal value of largest size. A coupling is the size of eQVzz/h, for the isotope's tabulated quadrupole moment Q (Stone, IAEA, INDC(NDS)-0833, 2021).", "Spin–orbit coupling is left out, which can move the gradients at and beside W. In our tests it moved some heavy elements' by next to nothing, and Bi's in Bi₂Se₃ by over half.", "We haven't compared a gradient at W with measurement, so the known error doesn't cover it.", "The remaining notes are on the crystal's structure and ground state.", "In a wide-gap oxide of Ti, V, Nb, Ta, Mo or W, the gap in r²SCAN is typically 0 to 15% below the measured edge of absorption, by our tests."], "caution": "Some of these results are doubtful; see the notes after them.", "structure": {"cell": {"a": 5.379, "c": 10.501}, "sites": [["Sr", "2b", 0, 0, 0], ["Zr", "2c", "1/3", "2/3", 0.25], ["W", "2d", "2/3", "1/3", 0.25], ["O", "12i", 0.0231, 0.3895, 0.6465]], "relaxed_in": "r²SCAN", "starting_structure": "a calculated one from the Alexandria database"}, "values": {"sites": {"Sr": {"Vzz_1e21_V_per_m2": -1.23, "asymmetry": 0.0, "isotope": "87Sr", "quadrupole_coupling_size_MHz": 9.09, "highest_NQR_line_MHz": 1.52}, "Zr": {"Vzz_1e21_V_per_m2": 4.03, "asymmetry": 0.0, "isotope": "91Zr", "quadrupole_coupling_size_MHz": 17.1, "highest_NQR_line_MHz": 5.14}, "W": {"Vzz_1e21_V_per_m2": 0.37, "asymmetry": 0.0}, "O": {"Vzz_1e21_V_per_m2": -1.28, "asymmetry": 0.92, "Vzz_axis": "towards a neighbouring Zr", "isotope": "17O", "quadrupole_coupling_size_MHz": 0.793, "highest_NQR_line_MHz": 0.212}}}, "ground_state": {"method": "r²SCAN", "program": "dft", "energy_above_hull_meV_per_atom": 105, "magnetic_order": "none"}, "notes_on_the_results": {"notes": ["By Löwdin's projections, O's p orbital along the axis of Vzz holds 1.65 electrons, and the two across it 1.64 each on average. These counts move charge from anions to cations, so they compare only between sites with like neighbours, and to about 0.03 electron. In our tests an imbalance of under 0.2 electron followed the gradient poorly.", "Where the asymmetry is near 1, Vzz's sign and axis say little."]}, "run_times": {"this_property": ["r²SCAN single point with electric field gradients (18 atoms, 196 k-points): 15 s on 4 vCPUs (AMD EPYC).", "r²SCAN single point (18 atoms, 196 k-points): 18 s on 4 vCPUs (AMD EPYC).", "Together these used 2.2 vCPU-minutes."]}}